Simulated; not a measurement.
{"formula": "BaAu2As2", "space_group": "C2/m", "property": "Bader charges", "method": {"name": "r²SCAN, with Bader's analysis of the density", "program": "our DFT code", "known_error": "In our tests on over 100 crystals, our DFT code's and VASP's mean charges of an element differed by 0.01 e in the median, and by about 0.3 e at most, in perchlorates, where our DFT code's match a calculation with all the electrons."}, "notes": ["A Bader charge is not an oxidation state: in a salt it's usually smaller, and in an alloy it also counts how the atoms share the space.", "Our own script averages the atoms' charges, and gives any maximum of the density on a bond between two like atoms of a non-metal or metalloid to those atoms.", "Electrons between the atoms, as in an electride, count as an atom's unless the density has a maximum there.", "The values leave out spin–orbit coupling."], "caution": "The crystal's structure or ground state is in some doubt; see the notes after the results.", "values": {"mean_charges_e": {"Ba": 1.37, "Au": -0.4, "As": -0.29}, "mean_basin_volumes_Å3": {"Ba": 25.2, "Au": 23.5, "As": 22.4}}, "structure": {"cell": {"a": 6.912, "b": 6.589, "c": 6.165, "beta": 123.57}, "sites": [["Ba", "2a", 0, 0, 0], ["Au", "4h", 0, 0.2155, 0.5], ["As", "4i", 0.4144, 0, 0.7514]], "relaxed_in": "r²SCAN", "starting_structure": "a calculated one from the Alexandria database"}, "ground_state": {"method": "r²SCAN", "program": "our DFT code", "energy_above_hull_meV_per_atom": 90, "magnetic_order": "none"}, "notes_on_the_results": {"notes": ["The remaining notes are on the crystal's structure and ground state.", "Another structure of this formula, one built by analogy in space group P2_1/m, lies 36 meV per atom below the crystal."]}, "run_times": {"this_property": ["Our DFT code, r²SCAN single point with Bader charges (5 atoms, 768 k-points): 37 s on 4 vCPUs (Intel Xeon)."]}}